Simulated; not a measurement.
{"step": "Al(CH3CH(CH2)CH3)3F* → Al(CH3CH(CH2)CH3)3* + F*", "abbreviations": {"CH3CH(CH2)CH3": "isobutyl, C4H9"}, "face": "Al₃Ta(110)", "about": "Part of a network of reactions for the thermal atomic layer deposition of Al3Ta on itself. The slab was cut from the crystal at rev-vdW-DF2's lattice (a = 3.846, c = 8.550 Å), and is 8.1 Å thick, with its lowest 57% of atoms held and Al outermost. In rev-vdW-DF2 it had the lowest surface energy of 23 endings of 9 low-index faces that aren't polar, each in its smallest cell, at chemical potentials midway between those of the film's equilibria with its two neighbouring solids. In rev-vdW-DF2's tests of this slab with Cl, CO and an adatom, a finer k-mesh than the energies' moved an energy of adsorption by up to 0.01 eV (0.7%), a wider cell (where the site was the same) by 0.01 eV (0.6%), and more held layers by 0.04 eV (2.3%), where the percentages are of those energies' mean size.", "method": "Plane-wave PAW DFT in our DFT code. rev-vdW-DF2 made the structures and vibrations, from starts that learned potentials proposed, and r²SCAN+rVV10, optB88-vdW and RPBE are single points on those structures. optB88-vdW is close kin to rev-vdW-DF2, so their agreement shows little, and RPBE has no dispersion, so it binds large fragments too weakly. A star marks what is adsorbed. Each fragment is alone in its cell on a clean face, where a film that grows is crowded and rough. Energies are electronic, with no zero-point energy unless they say so. The slab is Al88Ta24, with its lowest 64 atoms held, in a cell of 1.86 nm² by 27.5 Å, with a dipole correction. Its k-mesh is 2×2 shifted for structures and 3×3 shifted for energies, which are extrapolated from a Gaussian smearing of 0.2 eV. Each energy had a search for lower electronic states. rev-vdW-DF2's also tested for a magnet, and the other methods have spin only where it found one. Wavenumbers are with the slab held still, so by the reduced mass the stretch of a bond to one of its atoms is too low, by up to about half where that atom is much the lighter. Reactants and products are each at their lowest found, and apart, from runs that aren't among those timed here. For a metal complex that any cycle doses, a whole silane, H2, O2, O3 and N2O, that is only among the forms in which it lands from the gas. Atoms count as bonded within 1.22 times the sum of their covalent radii plus 0.1 Å, and hollows of different stacking aren't told apart.", "search": "The learned potential PET-MAD began 18 scans and 40 guesses with the bonds half made, and refined the lowest, which it also tried at 24 other places. Another learned potential climbed from 32 copies of the lowest tops. DFT tried 5 of the lowest paths, and a lower one may exist. Moves between sites and conformers are taken to be faster than the step. One calculator jumped between all these structures, which is the likely cause of any warning on its trajectory's energy.", "known_errors": ["Against 15 barriers of small molecules on Ru, Rh, Ir and NiAl, derived from measurements (three are those of functionals that match molecular beams, one of them RPBE), the mean absolute error was 0.41 eV (46% of the mean size) in rev-vdW-DF2, 0.50 (55%) in r²SCAN+rVV10, 0.35 (39%) in optB88-vdW and 0.16 (18%) in RPBE. On average rev-vdW-DF2 put the 7 from the gas 0.56 eV (77%) too low, the 5 splittings on the surface 0.29 eV (31%) too low and the 3 recombinations 0.28 eV (22%) too high. In rev-vdW-DF2, 29 differences between them of over 0.2 eV (0.87 on average) were 58% off, and 86% had the right sign. So rev-vdW-DF2 missed our pass mark (0.2 eV and 25%, with differences under 50% off and 85% right in sign). RPBE met it. Trends between faces are barely tested. No measured case had a halogen, a precursor or a large ligand, or was on Mo or a silicide.", "In all 26 whole reactions that were checked against tabulated enthalpies (of metal halides, carbonyls and RuO₄), all four methods put the way from the gaseous precursor to the film too far uphill, by a mean 1.6 to 1.9 eV a molecule (47% to 57% of the mean size). Their spread doesn't show this error, and how it's shared among the steps is unknown.", "A random 162 steps were searched again on PET-MAD alone, about three times as hard and from another seed. In rev-vdW-DF2 its top was over 0.1 eV lower (about 14% of a typical barrier) in 24, and that much higher in 11. Only 10 of the lower ones were converged saddles that lead to the products, and those were at most 0.5 eV lower.", "As a test of the program alone, VASP made r²SCAN+rVV10 single points on the same structures for 1099 steps of smaller fragments without spin. Its barriers differed from our DFT code's by a mean 0.004 eV (0.6% of their mean size), and by at most 0.03."], "outcome": "The top is a saddle that was converged on DFT's forces, with a negative curvature along its mode. DFT relaxations from its two sides gave the structures before and after it. Those could stop at 0.05 eV/Å, so either may be a shelf and no true minimum.", "top_above_the_reactants_eV": {"rev-vdW-DF2": 0.99, "r²SCAN+rVV10": 1.15, "optB88-vdW": 1.01, "RPBE": 0.9, "range": "0.25 eV, 25% of their mean size (0.16 eV without RPBE)"}, "reaction_energy_eV": {"rev-vdW-DF2": 0.57, "r²SCAN+rVV10": 0.58, "optB88-vdW": 0.74, "RPBE": 0.67, "range": "0.17 eV, 27% of their mean size (0.17 eV without RPBE)", "signs": "agree"}, "rates": {"about": "By transition-state theory, at kT/h over the highest in free energy of the top and the two sides, with no tunnelling, diffusion or count of equivalent paths. Where two fragments meet, a constant is per site, and is to be multiplied by both coverages. The adsorbate's atoms vibrate harmonically on a rigid slab, with imaginary modes and those under 50 cm⁻¹ raised to that, which understates the entropy of what is loosely bound.", "°C": [200, 300, 400], "forward": {"rev-vdW-DF2_zero_point_change_to_the_top_eV": -0.02, "rev-vdW-DF2_prefactor_over_the_top_at_300_°C_per_s": "2.3e+13", "log10_rate_constant_per_s": {"rev-vdW-DF2": [2.9, 4.8, 6.1], "r²SCAN+rVV10": [1.3, 3.4, 5.0], "optB88-vdW": [2.7, 4.6, 6.0], "RPBE": [3.9, 5.6, 6.8], "range": [2.6, 2.2, 1.8], "range_without_RPBE": [1.6, 1.4, 1.1]}}, "backward": {"rev-vdW-DF2_zero_point_change_to_the_top_eV": -0.01, "rev-vdW-DF2_prefactor_over_the_top_at_300_°C_per_s": "4.0e+13", "log10_rate_constant_per_s": {"rev-vdW-DF2": [9.2, 10.0, 10.5], "r²SCAN+rVV10": [7.7, 8.8, 9.5], "optB88-vdW": [10.8, 11.3, 11.7], "RPBE": [11.2, 11.7, 12.0], "range": [3.5, 2.9, 2.5], "range_without_RPBE": [3.1, 2.5, 2.2]}}}, "in_rev-vdW-DF2": {"apart": {"Al(CH3CH(CH2)CH3)3F*": "C to 1 Al; F to 1 Al", "Al(CH3CH(CH2)CH3)3*": "Al to 2 Al and 1 Ta; C to 1 Al", "F*": "F to 2 Al"}, "along_the_path": {"before": {"eV_against_the_top_on_the_structures_mesh": -0.86, "parting_Al1–F41_Å": 1.88, "bonded": "F to 1 Al"}, "top": {"eV_against_the_top_on_the_structures_mesh": 0.0, "parting_Al1–F41_Å": 3.18, "bonded": "F to 2 Al"}, "after": {"eV_against_the_top_on_the_structures_mesh": -0.11, "parting_Al1–F41_Å": 3.77, "bonded": "Al to 1 Al; F to 2 Al"}}, "at_the_top": {"bonds_to_the_slab_Å": {"F41–Al(s)": [1.79, 2.32]}, "own_bonds_Å": {"Al1–C2": 1.99, "C2–C5": 1.54, "C5–C7": 1.53, "C5–C11": 1.53, "Al1–C15": 1.99, "C15–C18": 1.54, "C18–C20": 1.53, "C18–C24": 1.53, "Al1–C28": 2.0, "C28–C31": 1.54, "C31–C33": 1.53, "C31–C37": 1.53}, "bader_charge_e": -1.1, "bader_charges_e": {"Al1": 2.19, "C2": -0.67, "C5": 0.1, "C7": 0.02, "C11": 0.02, "C15": -0.69, "C18": 0.09, "C20": 0.01, "C24": 0.02, "C28": -0.66, "C31": 0.08, "C33": 0.02, "C37": 0.02, "F41": -0.96}, "work_function_eV": {"clean": 4.01, "with_it": 4.06}, "largest_move_of_a_slab_atom_Å": 0.11, "wavenumbers_cm-1": "125i 19i 26 29 34 39 51 58 63 68 72 75 90 102 132 134 151 173 181 225 246 248 264 266 275 279 304 337 344 368 371 392 406 418 433 474 516 569 606 633 669 704 793 795 810 892 897 897 926 931 934 941 943 950 980 986 1003 1016 1017 1057 1130 1143 1147 1157 1163 1168 1180 1189 1191 1293 1295 1296 1297 1301 1314 1338 1341 1341 1355 1357 1360 1371 1377 1387 1422 1426 1428 1429 1432 1434 1436 1445 1446 1448 1451 1454 2815 2837 2840 2842 2871 2878 2879 2894 2897 2902 2906 2908 2920 2926 2948 2964 2966 2967 2970 2972 2977 2983 2988 2989 2994 2998 3023", "structure_Å": "Al1 0.00 0.00 3.42; C2 0.74 -1.40 4.62; H3 0.16 -1.19 5.54; H4 1.78 -1.13 4.87; C5 0.67 -2.92 4.35; H6 0.92 -3.45 5.29; C7 -0.72 -3.39 3.93; H8 -0.77 -4.49 3.86; H9 -1.50 -3.07 4.65; H10 -1.00 -2.98 2.94; C11 1.71 -3.35 3.31; H12 1.69 -4.44 3.16; H13 2.73 -3.06 3.61; H14 1.51 -2.86 2.34; C15 0.72 1.86 3.51; H16 0.02 2.51 2.95; H17 0.51 2.10 4.58; C18 2.16 2.30 3.21; H19 2.35 2.15 2.13; C20 2.34 3.79 3.50; H21 2.19 4.00 4.57; H22 3.36 4.14 3.23; H23 1.61 4.40 2.93; C24 3.20 1.48 3.98; H25 4.22 1.84 3.77; H26 3.15 0.41 3.71; H27 3.03 1.56 5.07; C28 -1.95 -0.13 2.96; H29 -2.11 -1.09 2.43; H30 -2.23 0.67 2.24; C31 -2.89 -0.06 4.17; H32 -2.61 -0.86 4.88; C33 -2.76 1.29 4.90; H34 -2.98 2.12 4.21; H35 -1.74 1.45 5.30; H36 -3.46 1.36 5.75; C37 -4.35 -0.30 3.77; H38 -4.47 -1.26 3.26; H39 -5.02 -0.29 4.65; H40 -4.69 0.50 3.08; F41 2.49 -0.66 1.57; Al(s) 4.04 -1.49 0.05; Al(s) 1.88 0.17 0.11"}}, "notes": ["Whatever has over nine atoms other than H is in a wider cell than the rest. Each energy is taken against its own cell's clean slab."], "run_times": ["a search for a fragment's poses with the learned potential PET-MAD (153 atoms): 1,777 s on 16 vCPUs (AMD EPYC).", "a search for a step's saddles with the learned potential PET-MAD (153 atoms): 1,873 s on 16 vCPUs (AMD EPYC).", "rev-vdW-DF2 search for a saddle and its ends in our DFT code, with the learned potential PET-MAD choosing the steps, 2 runs (153 atoms): 4,368 to 4,913 s each on 16 vCPUs (Intel Xeon).", "rev-vdW-DF2 relaxation of a slab in our DFT code (112 atoms): 74 s on 16 vCPUs (AMD EPYC).", "rev-vdW-DF2 single point on a slab in our DFT code, with a search for lower electronic states, 2 runs (112 atoms): 42 to 577 s each on 16 vCPUs (AMD EPYC).", "r²SCAN+rVV10 single point on a slab in our DFT code, with a search for lower electronic states, 2 runs (112 to 153 atoms): 257 to 606 s each on 16 vCPUs (AMD EPYC, Intel Xeon).", "optB88-vdW single point on a slab in our DFT code, with a search for lower electronic states, 2 runs (112 to 153 atoms): 103 to 106 s each on 16 vCPUs (AMD EPYC).", "RPBE single point on a slab in our DFT code, with a search for lower electronic states, 2 runs (112 to 153 atoms): 89 to 92 s each on 16 vCPUs (AMD EPYC, Intel Xeon).", "searches for saddles and their ends with a learned potential, and not DFT (153 atoms): 16 s on one shared H100.", "a run of our DFT code that needed more memory (153 atoms): 372 s on 16 vCPUs (Intel Xeon).", "rev-vdW-DF2 single point on a slab in our DFT code, with a search for lower electronic states (153 atoms): 231 s on 32 vCPUs (AMD EPYC).", "rev-vdW-DF2 force constants of an adsorbate by finite differences in our DFT code, 7 runs (153 atoms): 843 to 3,161 s each on 16 vCPUs (AMD EPYC, Intel Xeon)."]}